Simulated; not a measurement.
{"formula": "Na4Ga3Ge3O12Br", "space_group": "P-43n", "property": "effective masses", "method": {"name": "r²SCAN without spin–orbit coupling or phonons, as the bare bands' conductivity masses, averaged over each edge's carriers at 300 K", "program": "The DFT code and BoltzTraP2 26.3.1", "known_error": "We have no test on bands as narrow as its holes', whose masses depend strongly on the functional, and whose real carriers often hop as small polarons, while in our tests the electrons' masses of 12 semiconductors were 8% off HSE06's."}, "notes": ["The distance to the next band is the least at one k-point, among the states within 0.1 eV of the edge.", "A density-of-states mass gives the effective density of states at 300 K, and can lie under the conductivity mass where a band isn't parabolic.", "The remaining notes are on the crystal's structure and ground state.", "The gap in r²SCAN is typically 20 to 30% too narrow, by our tests."], "structure": {"cell": {"a": 9.176}, "sites": [["Na", "8e", 0.1768, 0.1768, 0.1768], ["Ga", "6c", 0.25, 0.5, 0], ["Ge", "6d", 0.25, 0, 0.5], ["O", "24i", 0.0787, 0.3604, 0.6467], ["Br", "2a", 0, 0, 0]], "relaxed_in": "r²SCAN", "starting_structure": "a calculated one from the Materials Cloud three-dimensional crystals database, as copied in the data set Massive Atomic Diversity"}, "values": {"electron_mass_mₑ": 0.45, "electron_density_of_states_mass_mₑ": 0.44, "effective_density_of_conduction_states_at_300_K_per_cm3": 7.4e+18, "conduction_bottom_at": "Γ", "distance_to_the_next_conduction_band_eV": 1.76, "hole_mass_mₑ": 48, "hole_density_of_states_mass_mₑ": 30, "effective_density_of_valence_states_at_300_K_per_cm3": 4.1e+21, "valence_top_at": "Γ", "distance_to_the_next_valence_band_eV": 0.0}, "ground_state": {"method": "r²SCAN", "program": "dft", "energy_above_hull_meV_per_atom": 0, "magnetic_order": "none"}, "notes_on_the_results": {"notes": ["Three bands meet at the valence top, to within 5 meV."]}, "run_times": {"this_property": ["r²SCAN single point with band energies, 5 runs (46 atoms, 3×3×3 k-mesh): from 14 s (bands at 10 k-points) to 5.4 min (bands at 320 k-points) on 16 vCPUs (AMD EPYC), summing to 11 min.", "BoltzTraP2, band interpolation and Boltzmann transport (46 atoms, 19 bands, 52 irreducible k-points): 7 s on 4 vCPUs (Intel Xeon).", "Together these used 3.0 vCPU-hours."]}}